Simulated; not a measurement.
{"formula": "Ti2CdC", "space_group": "P6_3/mmc", "property": "electron–phonon coupling and superconductivity", "method": {"name": "Harmonic phonons and their coupling to the electrons by linear response in r²SCAN, without spin–orbit coupling, and then the isotropic Eliashberg equations, with an assumed μ* of 0.13, the conventional value (arXiv:cond-mat/9604124), which we take at the phonons' root mean square energy", "program": "dft", "known_error": "In our tests on 39 superconductors it gave 0.3 to 5.5 times the measured transition temperature, and typically 1.3 times, on 20 its λ was typically 1.5 times the value inferred from experiment, and a few metals that hardly superconduct, or don't, got transitions of up to 12 K."}, "notes": ["The mesh of phonons stands for a supercell 12 Å wide. The electrons' smearing of 0.4 eV, with which the phonons were calculated, can hide a weak charge-density wave. For the sums over the Fermi surface, the phonons and their coupling were interpolated onto a much denser mesh.", "With an eighth of the points on the mesh for the Fermi surface, λ comes out within 1%. The full mesh's density of states is within 3% of the converged one. The phonons' own mesh wasn't refined. At q = (0, 0, 0.5) and q = (0.5, 0, 0.5) in the reciprocal axes of the cell that is given, where a distortion would double the primitive cell, the phonons are merely interpolated, so an instability there could be missed.", "A transition temperature of zero means that none was found down to 0.1 K.", "The remaining notes are on the crystal's structure and ground state.", "A real form can lie above another if it is made at high pressure or temperature. DFT can also misrank two forms, as r²SCAN puts rutile above anatase, and hcp Co above bcc."], "caution": "Some of these results are doubtful; see the notes after them.", "values": {"electron_phonon_coupling_lambda": 0.23, "lambda_by_the_element_that_moves": {"Ti": 0.13, "Cd": 0.07, "C": 0.04}, "three_lowest_branches_share_of_lambda_percent": 18, "most_strongly_coupled_share_of_the_zone_that_gives_half_of_lambda_percent": 43, "superconducting_temperature_K": 0.0, "superconducting_temperature_at_other_mu_star_K": {"0.10": 0, "0.16": 0}, "superconducting_temperature_anisotropic_K": 0.0, "sommerfeld_coefficient_with_phonon_enhancement_mJ_per_K2_per_mol_of_formula_units": 5.0, "states_of_both_spins_at_fermi_level_per_eV_per_atom": 0.43, "plasma_energy_eV": 4.2, "root_mean_square_fermi_speed_1e6_m_per_s": 0.48, "coupling_weighted_logarithmic_mean_phonon_energy_meV": 24, "coupling_weighted_root_mean_square_phonon_energy_meV": 37, "lambda_times_mean_square_phonon_energy_meV2": 320, "phonon_energy_below_which_half_of_lambda_lies_meV": 28, "highest_phonon_energy_meV": 82}, "structure": {"cell": {"a": 3.087, "c": 14.459}, "sites": [["Ti", "4f", "1/3", "2/3", 0.578], ["Cd", "2c", "1/3", "2/3", 0.25], ["C", "2a", 0, 0, 0]], "relaxed_in": "r²SCAN", "starting_structure": "a calculated one from the Materials Project"}, "ground_state": {"method": "r²SCAN", "program": "dft", "energy_above_hull_meV_per_atom": 14, "magnetic_order": "none"}, "notes_on_the_results": {"notes": ["The density of states is averaged over much less than 0.1 eV, and a mean over that range differs from it.", "The remaining notes are on the crystal's structure and ground state.", "The crystal lies 14 meV per atom above another structure of this formula, one from Alexandria in space group R-3m."]}, "run_times": {"this_property": ["r²SCAN single point, 2 runs (8 atoms): 4 s (128 k-points) and 9 s (1,024 k-points) on 4 vCPUs (AMD EPYC 9R45).", "r²SCAN relaxation (8 atoms, 432 k-points, 3 steps): 6 s on 4 vCPUs (Intel Xeon 6975P-C).", "r²SCAN DFPT electron–phonon coupling with its ground state, Boltzmann resistivity and Eliashberg equations (8 atoms, 432 k-points, 16-point q-mesh, 8,192-point fine k- and q-mesh): 19 min on 60 vCPUs (Intel Xeon).", "Together these used 19 vCPU-hours."]}}